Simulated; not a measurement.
{"step": "Pt(CH2CHCH2)2* + O* → Pt(CH2CHCH2)* + CH2CH(CH2)O*", "face": "Pt(111)", "about": "Part of a network of reactions for the thermal atomic layer deposition of Pt on itself. The slab was cut from the crystal at rev-vdW-DF2's lattice (a = 3.954 Å), and is 6.8 Å thick, with its lowest 50% of atoms held. In rev-vdW-DF2's tests of this slab with Cl, CO and an adatom, a finer k-mesh than the energies' moved an energy of adsorption by up to 0.02 eV (1.5%), a wider cell (where the site was the same) by 0.03 eV (1.7%), and more held layers by 0.04 eV (2.7%), where the percentages are of those energies' mean size.", "method": "Plane-wave PAW DFT in our DFT code. rev-vdW-DF2 made the structures and vibrations, from starts that learned potentials proposed, and r²SCAN+rVV10, optB88-vdW and RPBE are single points on those structures. optB88-vdW is close kin to rev-vdW-DF2, so their agreement shows little, and RPBE has no dispersion, so it binds large fragments too weakly. A star marks what is adsorbed. Each fragment is alone in its cell on a clean face, where a film that grows is crowded and rough. Energies are electronic, with no zero-point energy unless they say so. The slab is Pt76, with its lowest 38 atoms held, in a cell of 1.29 nm² by 25 Å, with a dipole correction. Its k-mesh is 2×2 shifted for structures and 3×3 shifted for energies, which are extrapolated from a Gaussian smearing of 0.2 eV. Each energy had a search for lower electronic states. rev-vdW-DF2's also tested for a magnet, and the other methods have spin only where it found one. Wavenumbers are with the slab held still, so by the reduced mass the stretch of a bond to one of its atoms is too low, by up to about half where that atom is much the lighter. Reactants and products are each at their lowest found, and apart, from runs that aren't among those timed here. For a metal complex that any cycle doses, a whole silane, H2, O2, O3 and N2O, that is only among the forms in which it lands from the gas. Atoms count as bonded within 1.22 times the sum of their covalent radii plus 0.1 Å, and hollows of different stacking aren't told apart.", "search": "The learned potential PET-MAD began 64 scans, and refined the lowest. Another learned potential climbed from 32 copies of the lowest tops. DFT tried 2 of the lowest paths, and a lower one may exist. Moves between sites and conformers are taken to be faster than the step. One calculator jumped between all these structures, which is the likely cause of any warning on its trajectory's energy.", "known_errors": ["Against 15 barriers of small molecules on Ru, Rh, Ir and NiAl, derived from measurements (three are those of functionals that match molecular beams, one of them RPBE), the mean absolute error was 0.41 eV (46% of the mean size) in rev-vdW-DF2, 0.50 (55%) in r²SCAN+rVV10, 0.35 (39%) in optB88-vdW and 0.16 (18%) in RPBE. On average rev-vdW-DF2 put the 7 from the gas 0.56 eV (77%) too low, the 5 splittings on the surface 0.29 eV (31%) too low and the 3 recombinations 0.28 eV (22%) too high. In rev-vdW-DF2, 29 differences between them of over 0.2 eV (0.87 on average) were 58% off, and 86% had the right sign. So rev-vdW-DF2 missed our pass mark (0.2 eV and 25%, with differences under 50% off and 85% right in sign). RPBE met it. Trends between faces are barely tested. No measured case had a halogen, a precursor or a large ligand, or was on Mo or a silicide.", "In all 26 whole reactions that were checked against tabulated enthalpies (of metal halides, carbonyls and RuO₄), all four methods put the way from the gaseous precursor to the film too far uphill, by a mean 1.6 to 1.9 eV a molecule (47% to 57% of the mean size). Their spread doesn't show this error, and how it's shared among the steps is unknown.", "A random 162 steps were searched again on PET-MAD alone, about three times as hard and from another seed. In rev-vdW-DF2 its top was over 0.1 eV lower (about 14% of a typical barrier) in 24, and that much higher in 11. Only 10 of the lower ones were converged saddles that lead to the products, and those were at most 0.5 eV lower.", "As a test of the program alone, VASP made r²SCAN+rVV10 single points on the same structures for 1099 steps of smaller fragments without spin. Its barriers differed from our DFT code's by a mean 0.004 eV (0.6% of their mean size), and by at most 0.03."], "outcome": "On the lowest proposed path DFT couldn't converge this step's saddle, so the barrier is only an estimate, which may be too high or too low. The top is no stationary point: DFT relaxed it with its reacting coordinates held where PET-MAD's path was highest, and with springs on any other bond within the adsorbate that was about to part. ", "reaction_energy_eV": {"rev-vdW-DF2": 0.05, "r²SCAN+rVV10": 0.12, "optB88-vdW": 0.04, "RPBE": -0.14, "range": "0.26 eV, of values near zero (0.08 eV without RPBE)", "signs": "differ, but only by RPBE's"}, "in_rev-vdW-DF2": {"apart": {"Pt(CH2CHCH2)2*": "Pt to 3 Pt; C to 1 Pt (×3)", "O*": "O to 3 Pt", "Pt(CH2CHCH2)*": "Pt to 3 Pt; C to 1 Pt", "CH2CH(CH2)O*": "C to 1 Pt (×2); O to 1 Pt"}, "at_the_top": {"bonds_to_the_slab_Å": {"Pt1–Pt(s)": [2.61, 2.67, 2.68], "C10–Pt(s)": [2.11], "O18–Pt(s)": [2.06, 2.07, 2.14]}, "own_bonds_Å": {"Pt1–C2": 2.15, "Pt1–C5": 2.11, "C2–C5": 1.43, "Pt1–C7": 2.15, "C5–C7": 1.43, "C10–C13": 1.49, "C13–C15": 1.38}, "bader_charge_e": -0.26, "bader_charges_e": {"Pt1": 0.15, "C2": -0.07, "C5": -0.05, "C7": -0.07, "C10": -0.05, "C13": 0.14, "C15": -0.06, "O18": -0.71}, "work_function_eV": {"clean": 5.95, "with_it": 4.79}, "d_band_centre_of_the_bonded_atoms_when_clean_eV": -2.18, "largest_move_of_a_slab_atom_Å": 0.43}}, "run_times": ["a search for a fragment's poses with the learned potential PET-MAD (93 atoms): 1,245 s on 16 vCPUs (AMD EPYC).", "a search for a step's saddles with the learned potential PET-MAD (94 atoms): 5,865 s on 16 vCPUs (Intel Xeon).", "rev-vdW-DF2 search for a saddle and its ends in our DFT code, with the learned potential PET-MAD choosing the steps (94 atoms): 12,102 s on 16 vCPUs (Intel Xeon).", "rev-vdW-DF2 relaxation of a slab in our DFT code (76 atoms): 85 s on 16 vCPUs (Intel Xeon).", "rev-vdW-DF2 single point on a slab in our DFT code, with a search for lower electronic states, 3 runs (76 to 94 atoms): 26 to 1,001 s each on 16 vCPUs (AMD EPYC, Intel Xeon).", "r²SCAN+rVV10 single point on a slab in our DFT code, with a search for lower electronic states, 2 runs (76 to 94 atoms): 201 to 237 s each on 16 vCPUs (AMD EPYC).", "optB88-vdW single point on a slab in our DFT code, with a search for lower electronic states, 2 runs (76 to 94 atoms): 106 to 298 s each on 16 vCPUs (AMD EPYC, Intel Xeon).", "RPBE single point on a slab in our DFT code, with a search for lower electronic states, 2 runs (76 to 94 atoms): 84 to 88 s each on 16 vCPUs (Intel Xeon).", "searches for saddles and their ends with a learned potential, and not DFT (94 atoms): 25 s on one shared H100.", "rev-vdW-DF2 force constants of an adsorbate by finite differences in our DFT code, 3 runs (94 atoms): 1,290 to 1,945 s each on 16 vCPUs (Intel Xeon)."]}